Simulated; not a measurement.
{"formula": "Y3Mg3RhPtCu", "space_group": "P-6", "property": "optical response and colour of a metal", "method": {"name": "r²SCAN", "program": "dft", "known_error": "In our tests on 21 metals, its reflectance near 633 nm missed the measured one by 4 percentage points in the median, but by 19 to 28 in copper, TiN and AuAl₂, and in an earlier test by 38 in VN."}, "notes": ["The spectrum is that of independent particles, without local fields or spin–orbit coupling. The free electrons' damping isn't calculated, but taken as 0.1 eV. The transitions between bands are smeared by 0.1 eV, and their lifetimes, which would smooth peaks and dips, are left out.", "A reflectance is a flat surface's at normal incidence, and the colour is that of its mirror reflection in daylight. They and ε are means over polarisations. The film is free-standing and has that mean ε, and the sunlight is AM1.5G. The sphere is far smaller than the wavelength, and a value for a range is a mean over photon energy.", "The lowest plasmon is taken as the first energy at which ε₁ rises through zero with an ε₂ under 2, or under 5 if that zero is sharp. The strongest peak of energy loss can lie far higher. Over 8 eV ε₁ often grazes zero, so the plasmon can be many eV wide, and another zero could have counted. Its energy hasn't been tested against measurement."], "structure": {"cell": {"a": 7.417, "c": 3.955}, "sites": [["Y", "3j", 0.0799, 0.3278, 0], ["Mg", "3k", 0.4234, 0.3344, 0.5], ["Rh", "1b", 0, 0, 0.5], ["Pt", "1d", "1/3", "2/3", 0.5], ["Cu", "1e", "2/3", "1/3", 0]], "relaxed_in": "r²SCAN", "starting_structure": "a calculated one from the Open Quantum Materials Database"}, "values": {"unscreened_plasma_energy_of_free_electrons_eV": 3.34, "least_unscreened_plasma_energy_over_polarisations_eV": 2.64, "polarisation_of_plasmon_and_onset": "along c", "lowest_plasmon_eV": 12.17, "interband_onset_eV": null, "reflectance_percent": {"450 nm": 54, "550 nm": 59, "633 nm": 61, "650 nm": 61}, "permittivity_at_633_nm": {"ε1": -7.4, "ε2": 18}, "interband_ε2": {"0.5 eV": 88, "0.75 eV": 60, "1 eV": 38, "1.25 eV": 29, "1.5 eV": 21, "2 eV": 17, "3 eV": 11, "5 eV": 4.6}, "plasmonic_quality_−ε1/ε2_at_633_nm": 0.42, "colour_CIELAB": {"L*": 81, "a*": 0, "b*": 4, "C*": 4}, "sunlight_absorbed_by_an_opaque_piece_percent": 35, "daylight_through_a_10_nm_film_percent": 28, "width_of_hyperbolic_range_eV": 0.0, "absorption_of_a_small_sphere_in_water_um2_per_um3": {"400 to 700 nm": 20, "700 to 1350 nm": 5.3}, "mean_interband_ε2_from_800_to_2500_nm": 43}, "ground_state": {"method": "r²SCAN", "program": "dft", "energy_above_hull_meV_per_atom": 1, "magnetic_order": "none"}, "notes_on_the_results": {"notes": ["The free electrons' plasma energy is 3.34 eV (2.6 across c and 4.4 along c). The plasmon is given for light polarised along c, where the crystal conducts best. With the transitions between bands, the lowest plasmon lies at 12.17 eV, where that polarisation's ε₁ rises through zero and ε₂, with the free electrons' part, is 0.74.", "For light polarised along c, the ε₂ of the transitions between bands is already over 1 at 0.3 eV, the lowest energy that is looked at, so no onset is given. A clear window, in which it stays under 1 just above the plasmon, is looked for only where the plasmon lies under 5 eV.", "At 633 nm, depending on the polarisation, it reflects 63% across c and 56% along c, a contrast of 7 points.", "The absorption of a small sphere of it in water has no strong, clear peak between 0.5 and 5 eV, but rises to 105 μm² per μm³ by 5 eV. The sphere's plasmon needs ε₁ near −3.5 and a small ε₂."]}, "run_times": {"this_property": ["r²SCAN single point with independent-particle optics (9 atoms, 396 k-points, 139 bands, k·p interpolation between the k-points): 1.8 min on 4 vCPUs (AMD EPYC)."]}}